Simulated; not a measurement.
{"formula": "TmRh4Ge2", "space_group": "Pnma", "property": "plasma frequency and Fermi velocity", "method": {"name": "r²SCAN", "program": "Our DFT code and BoltzTraP2 26.3.1", "known_error": "In our tests on 28 metals, its plasma frequencies missed the measured ones by 13% in the median and were mostly too high, most of all in the magnets Fe and FeSn, at 1.7 and 2.6 times the measured."}, "notes": ["BoltzTraP2 interpolated the bands from 580 irreducible k-points. The sums over the Fermi surface are at 300 K, without spin–orbit coupling. The plasma frequency is Drude's, unscreened. All electrons are taken to have one mean free path λ, which isn't calculated. Correlations that make electrons heavier are left out.", "The remaining notes are on the crystal's structure and ground state.", "Tm is calculated as trivalent, with its 4f electrons held in the core, so their moment and levels are left out. Its PAW file is pslibrary's, regenerated with an added f projector that was set by agreement with VASP."], "structure": {"cell": {"a": 11.329, "b": 4.157, "c": 9.093}, "sites": [["Tm", "4c", 0.1739, 0.25, 0.1488], ["Rh", "4c", 0.0012, 0.25, 0.8844], ["Rh", "4c", 0.1554, 0.25, 0.4952], ["Rh", "4c", 0.2316, 0.25, 0.8078], ["Rh", "4c", 0.4378, 0.25, 0.1713], ["Ge", "4c", 0.3613, 0.25, 0.4146], ["Ge", "4c", 0.4411, 0.25, 0.8811]], "relaxed_in": "r²SCAN", "starting_structure": "a calculated one from the Materials Project"}, "values": {"plasma_frequency_eV": 2.04, "rms_fermi_velocity_1e5_m_per_s": 2.57, "resistivity_times_mean_free_path_1e-16_ohm_m2": 32.5, "lowest_plasma_frequency_eV": 1.5, "highest_plasma_frequency_eV": 2.75, "resistivity_times_mean_free_path_along_best_axis_1e-16_ohm_m2": 18.4, "resistivity_times_mean_free_path_along_worst_axis_1e-16_ohm_m2": 59.0}, "ground_state": {"method": "r²SCAN", "program": "our DFT code", "energy_above_hull_meV_per_atom": 0, "magnetic_order_without_4f_moments": "none"}, "notes_on_the_results": {"notes": ["The plasma frequency is 2.75 eV along b, 1.65 along c and 1.50 along a, with a root mean square of 2.04. On their own k-mesh, these sums have 0.37 states per eV and atom at the Fermi level.", "The resistivity times λ is 18.4 × 10⁻¹⁶ Ω m² along b, 47.6 along c and 59.0 along a, with a harmonic mean of 32.5."]}, "run_times": {"this_property": ["Our DFT code, r²SCAN single point with band energies, 8 runs (28 atoms, 120 k-points): from 22 s (bands at 46 k-points) to 3.4 min (bands at 320 k-points) on 16 vCPUs, summing to 15 min.", "BoltzTraP2, band interpolation and Boltzmann transport, 4 runs (28 atoms, 10 bands): from 3 s (46 irreducible k-points) to 5 s (580 irreducible k-points) on 4 vCPUs (AMD EPYC), summing to 15 s.", "Together these used 4.0 vCPU-hours."]}}